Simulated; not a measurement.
{"formula": "SrCuF5", "space_group": "C2/c", "property": "Bader charges", "method": {"name": "r²SCAN, with Bader's analysis of the density", "program": "our DFT code", "known_error": "In our tests on over 100 crystals, our DFT code's and VASP's mean charges of an element differed by 0.01 e in the median, and by about 0.3 e at most, in perchlorates, where our DFT code's match a calculation with all the electrons."}, "notes": ["Sites are numbered by element in the order of the structure's list, and are given only where an element's atoms differ by 0.05 e or more.", "A Bader charge is not an oxidation state: in a salt it's usually smaller, and in an alloy it also counts how the atoms share the space.", "Our own script averages the atoms' charges, and gives any maximum of the density on a bond between two like atoms of a non-metal or metalloid to those atoms.", "The remaining notes are on the crystal's structure and ground state.", "r²SCAN can choose the wrong magnetic order, or give one to a crystal that really has none."], "caution": "The crystal's structure or ground state is in some doubt; see the notes after the results.", "values": {"mean_charges_e": {"Sr": 1.75, "Cu": 1.78, "F": -0.71}, "charges_of_unlike_sites_e": {"F1": -0.66, "F2": -0.73, "F3": -0.71}, "mean_basin_volumes_Å3": {"Sr": 16.8, "Cu": 7.1, "F": 16.2}}, "structure": {"cell": {"a": 9.237, "b": 6.624, "c": 7.688, "beta": 114.76}, "sites": [["Sr", "4e", 0, 0.4523, 0.25], ["Cu", "4a", 0, 0, 0], ["F", "4e", 0, 0.0559, 0.25], ["F", "8f", 0.0195, 0.2809, -0.0226], ["F", "8f", 0.2183, 0.0291, 0.6127]], "relaxed_in": "r²SCAN", "starting_structure": "a calculated one from the Alexandria database"}, "ground_state": {"method": "r²SCAN", "program": "our DFT code", "energy_above_hull_meV_per_atom": 12, "magnetic_order": "antiferromagnetic"}, "notes_on_the_results": {"notes": ["The remaining notes are on the crystal's structure and ground state.", "The crystal's relaxation moved far from the starting structure.", "Against the structure on which the magnetic orders were first compared, the lowest one's relaxation strains the crystal by up to 19.6% and shifts atoms by up to 0.75 Å.", "Without a U, the gap in r²SCAN of a compound with moments on an open d shell can be several times too narrow."]}, "run_times": {"this_property": ["Our DFT code, r²SCAN single point with Bader charges (28 atoms, 100 k-points, spin-polarised): 35 s on 16 vCPUs (AMD EPYC)."]}}